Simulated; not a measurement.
{"formula": "RbMgRuBr6", "space_group": "P312", "property": "band gap", "method": {"name": "HSE06, without phonons or spin–orbit coupling", "program": "dft", "known_error": "In our one test on a magnet of a 4d or 5d metal HSE06's gap was about 2 eV wider than the measured one, and in 44 magnetic insulators of 3d metals it missed by 0.7 eV on average."}, "notes": ["An atomic sphere holds only a third to three quarters of a 4d or 5d ion's spin.", "The remaining notes are on the crystal's structure and ground state.", "r²SCAN+rVV10 can choose the wrong magnetic order, or give one to a crystal that really has none."], "caution": "The crystal's structure or ground state is in some doubt; see the notes after the results.", "structure": {"cell": {"a": 6.657, "c": 7.618}, "sites": [["Rb", "1a", 0, 0, 0], ["Mg", "1d", "1/3", "2/3", 0.5], ["Ru", "1f", "2/3", "1/3", 0.5], ["Br", "6l", 0.3731, 0.0152, 0.3063]], "relaxed_in": "r²SCAN+rVV10", "starting_structure": "a calculated one from the Alexandria database"}, "values": {"band_gap_eV": 1.88, "gap_type": "direct", "valence_top_at": "M", "conduction_bottom_at": "M", "least_direct_gap_eV": 1.88, "sizes_of_the_largest_moments_within_atomic_spheres_μB": {"Ru": 0.81}}, "ground_state": {"method": "r²SCAN+rVV10", "program": "dft", "energy_above_hull_meV_per_atom": 57, "band_gap_eV": 0.5, "magnetic_order": "ferromagnetic", "kind_of_order_is_decided_in_this_method": false}, "notes_on_the_results": {"notes": ["Both edges belong to the minority spin.", "The remaining notes are on the crystal's structure and ground state.", "The magnetic order is undecided, since the lowest states are too close to rank with confidence.", "A distortion to a lower symmetry strains the crystal by up to 0.3% and shifts atoms by up to 0.02 Å, which is averaged out in the structure that is given.", "The ground state leaves out spin–orbit coupling, which is strong on Ru, and can change or remove the moments, and with them the order and any gap."]}, "run_times": {"this_property": ["HSE06 single point (9 atoms, 24 k-points, spin-polarised): 38 s on 16 vCPUs (Intel Xeon)."]}}